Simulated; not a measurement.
{"material": "amorphous SiO₂/largely crystalline HfO₂ with an oxide layer of 75% Ti and 25% Ta", "family": "dipole layers between amorphous silica and largely crystalline hafnia", "design": {"dopant": "Ti", "codopant": "Ta", "share": 25}, "added_cations_1e14_per_cm2": {"Ta": 1.81, "Ti": 5.44}, "method": "Learned potentials made this structure. NEP89 quenched the two films, and PET-MAD relaxed them, and then, with every mass set to 25 u, melted the middle of the stack at 5000 K, held it at 3200 K for 4.5 ps, cooled it to 1400 K in 9 ps and then to 100 K, and relaxed it. r²SCAN at 500 eV (PAW, Γ point, dipole correction) then relaxed it for up to 12 steps, towards 0.12 eV/Å. Atoms tagged 0 stayed where the potentials put them, and those tagged 2 moved as one body. The undoped stacks' and crystalline oxides' values were calculated beforehand in the DFT code, with the same PAW files. A threshold shift is the vacuum step of a blank, which is the same stack with a layer of HfO₂, less this stack's.", "check_against_measurements": "This method missed its check: for six elements, differences between mean shifts were 0.32 V off, where 0.25 was allowed and predicting no change gives 0.44. That supports a large change's direction, and not its size. The other quantities are unchecked. Measured with Ti alone, in other stacks: about +0.25 V for 1 nm of its oxide (Maeng et al., Applied Physics Letters 96, 082905, 2010).", "limits": "There is no silicon channel, gate metal or fixed charge, and the layer was put at the interface by hand. The potentials have no explicit long-range electrostatics. PET-MAD's energies favour large dipoles more than r²SCAN's do, so it probably exaggerates differences between layers. The slab's free faces can set its gap. The melt's height is fixed by an assumed volume for each oxide, which the added thickness mostly repeats.", "note": "This is one small glass. Its step scatters from glass to glass by 0.6 to 1.2 V, depending on the layer, so only the mean of many is a prediction. A state's shares are as the DFT code divides it among the atoms, and another division would give other shares.", "zero_of_the_shifts": "The blank only adds HfO₂ to HfO₂, which should shift nothing, yet its vacuum step lies 0.26 ± 0.05 V from that of the stack with no layer, for an unknown cause. So the zero of these shifts is unsure by about that much, and those from the blank were mostly more negative than the measured ones.", "threshold_shift_of_all_cells_V": {"mean": -0.002, "standard_error": 0.066, "cells": 128, "mean_from_the_stack_with_no_layer": 0.263}, "r2SCAN": {"vacuum_step_hafnia_less_silica_eV": -2.524, "slab_gap_eV": 2.467, "highest_filled_state_shares": {"O": 0.95, "Si": 0.04, "Hf": 0.0, "Ta": 0.0, "Ti": 0.01}, "lowest_empty_state_shares": {"O": 0.19, "Si": 0.0, "Hf": 0.02, "Ta": 0.0, "Ti": 0.79}, "threshold_shift_V": 1.141, "largest_force_left_eV_per_angstrom": 0.579, "dopants": {"Ta": {"effective_coordination_number": 5.54, "oxygen_bond_angstrom": 1.976, "share_of_its_oxygens_on_Si": 0.42, "share_of_its_oxygens_on_Hf": 0.58}, "Ti": {"effective_coordination_number": 4.25, "oxygen_bond_angstrom": 1.866, "share_of_its_oxygens_on_Si": 0.43, "share_of_its_oxygens_on_Hf": 0.43}}, "Si_O_Si_bridges": 41, "oxygens_on_one_Si": 14, "O_O_bonds": 0}, "structure_from_the_learned_potentials": {"cell_angstrom": [10.5, 10.5, 29.0], "elements": "O O O O O O O O Si O Si O O O Si O Si O O Si O Si O O Si Si Si O O O Si O O O Si O Si O O O Si O O O O O O O O Si Si Si Si O Si O O O O Si O O Si O Si O Si O O O Si Si Hf O O Hf Hf O O O O Hf O O O O O Hf O Hf O O O O Hf O O Hf O Hf O Hf O O O O O O Hf O O O O Hf Hf Hf O Hf O O Hf O O O Hf O Hf O O O Hf Hf O O Hf O Hf O O O Hf O Hf O O O O Ta O O Ta O O Ti O Ti O Ti O O O O O Ti O Ti Ti O O", "tags": "0010101011011011001010000001111001010101011010001010001011110011101010112121222212122121111211212112121222112222121121221121221221221121111212111111111111111111111111111", "positions_angstrom": [[5.346, 7.885, 5.471], [6.791, 5.822, 5.872], [8.834, 7.047, 11.101], [0.037, 2.566, 6.687], [6.372, 6.257, 11.754], [3.437, 4.273, 8.106], [7.619, 3.921, 12.212], [1.665, 0.792, 5.718], [3.869, 10.373, 14.253], [7.413, 10.402, 10.579], [1.586, 2.216, 6.481], [8.111, 2.235, 10.233], [0.885, 1.083, 11.663], [2.336, 8.826, 7.217], [8.203, 0.776, 9.453], [1.728, 3.519, 9.945], [7.77, 0.373, 6.319], [4.191, 5.452, 5.847], [5.615, 1.375, 11.799], [1.474, 7.513, 7.694], [8.266, 1.45, 12.798], [8.383, 5.905, 6.141], [7.542, 0.557, 7.915], [5.347, 9.317, 7.667], [9.937, 8.491, 5.931], [5.214, 8.133, 8.782], [2.143, 9.734, 5.856], [2.013, 7.988, 11.66], [2.42, 6.548, 15.634], [4.005, 8.424, 9.802], [0.423, 10.434, 10.588], [5.153, 6.782, 7.866], [8.458, 3.424, 8.006], [3.18, 2.478, 12.221], [2.932, 2.97, 8.921], [1.228, 2.486, 13.985], [5.375, 6.476, 6.269], [7.205, 4.857, 9.788], [8.534, 5.994, 7.766], [0.682, 3.917, 16.361], [9.028, 3.075, 6.508], [7.051, 8.63, 12.258], [9.975, 4.799, 9.513], [8.937, 9.77, 6.02], [0.796, 5.64, 11.5], [9.098, 7.178, 5.394], [3.725, 9.862, 5.415], [1.899, 6.135, 6.914], [9.826, 0.48, 9.477], [8.52, 4.809, 8.876], [7.274, 7.476, 11.122], [2.922, 4.879, 6.675], [5.168, 9.394, 6.038], [10.449, 7.977, 7.385], [1.923, 1.619, 12.786], [0.84, 8.941, 5.152], [6.55, 7.936, 9.712], [1.805, 9.93, 9.868], [10.222, 9.197, 11.317], [0.289, 3.513, 14.842], [6.382, 10.398, 5.606], [2.355, 1.893, 7.867], [2.441, 8.456, 10.205], [4.082, 2.24, 9.773], [8.576, 2.719, 11.716], [8.192, 1.866, 5.811], [4.535, 2.476, 11.319], [2.261, 3.598, 5.883], [1.69, 7.334, 9.259], [8.988, 4.465, 5.656], [0.476, 4.306, 10.672], [6.571, 4.743, 11.282], [3.925, 2.324, 23.423], [3.328, 9.092, 15.115], [2.636, 4.078, 23.793], [5.893, 7.832, 18.136], [1.26, 4.076, 22.323], [0.137, 9.327, 22.027], [7.917, 5.82, 21.833], [7.912, 9.322, 21.832], [6.615, 1.945, 15.347], [3.922, 9.324, 23.424], [7.366, 7.902, 16.743], [5.39, 5.826, 22.025], [5.076, 7.575, 23.844], [6.819, 4.055, 20.206], [2.663, 9.325, 21.841], [5.527, 4.03, 18.575], [9.401, 2.498, 18.086], [0.25, 4.113, 18.327], [4.681, 7.109, 16.604], [7.881, 7.573, 23.785], [4.117, 0.594, 19.987], [9.318, 4.133, 19.974], [1.259, 7.578, 22.325], [9.304, 7.578, 19.96], [2.631, 0.575, 23.795], [2.901, 9.208, 19.64], [1.535, 7.65, 20.17], [3.927, 5.824, 23.421], [9.297, 0.665, 19.838], [6.511, 4.076, 22.318], [4.436, 9.515, 18.049], [10.322, 7.577, 23.848], [5.078, 4.075, 23.846], [2.633, 7.578, 23.796], [9.384, 0.499, 16.31], [1.523, 3.986, 20.108], [9.17, 9.324, 23.416], [2.667, 5.828, 21.84], [0.14, 2.327, 22.027], [5.386, 9.327, 22.028], [6.734, 0.596, 20.257], [9.172, 2.326, 23.417], [8.763, 9.011, 16.039], [10.439, 0.816, 18.16], [5.073, 0.576, 23.848], [2.786, 2.266, 19.678], [7.88, 0.578, 23.781], [10.32, 0.576, 23.845], [0.173, 7.455, 18.434], [0.134, 7.621, 13.603], [7.883, 4.078, 23.794], [6.791, 7.813, 20.062], [6.503, 0.577, 22.316], [7.914, 2.334, 21.833], [8.244, 9.359, 19.771], [0.143, 5.828, 22.032], [10.325, 4.074, 23.847], [1.561, 0.371, 19.948], [1.257, 0.576, 22.323], [9.172, 5.824, 23.419], [0.188, 4.995, 14.167], [9.443, 5.8, 18.13], [6.506, 7.576, 22.315], [4.072, 3.927, 20.006], [2.888, 5.736, 19.713], [6.478, 5.852, 18.492], [4.368, 2.122, 17.865], [2.665, 2.323, 21.841], [8.135, 5.831, 19.71], [5.388, 2.327, 22.028], [8.2, 2.449, 19.77], [1.44, 2.219, 18.207], [3.718, 3.753, 15.162], [4.043, 7.391, 19.434], [6.902, 9.798, 18.222], [6.835, 10.465, 12.442], [10.259, 7.592, 16.226], [5.252, 10.058, 13.522], [5.53, 0.628, 18.703], [6.695, 2.252, 18.38], [9.305, 2.862, 14.853], [0.156, 7.414, 11.739], [1.442, 5.868, 18.326], [0.626, 6.564, 14.889], [7.944, 10.035, 14.411], [8.276, 1.396, 14.9], [5.16, 3.969, 11.363], [9.636, 9.291, 18.111], [1.899, 8.74, 17.83], [5.658, 4.28, 16.513], [3.698, 4.963, 17.878], [4.903, 2.521, 15.884], [2.593, 0.264, 13.372], [3.113, 8.077, 16.489], [4.054, 5.237, 16.161], [10.089, 3.289, 11.638], [4.084, 1.02, 15.378]]}, "structure_after_r2SCAN": {"cell_angstrom": [10.5, 10.5, 29.0], "elements": "O O O O O O O O Si O Si O O O Si O Si O O Si O Si O O Si Si Si O O O Si O O O Si O Si O O O Si O O O O O O O O Si Si Si Si O Si O O O O Si O O Si O Si O Si O O O Si Si Hf O O Hf Hf O O O O Hf O O O O O Hf O Hf O O O O Hf O O Hf O Hf O Hf O O O O O O Hf O O O O Hf Hf Hf O Hf O O Hf O O O Hf O Hf O O O Hf Hf O O Hf O Hf O O O Hf O Hf O O O O Ta O O Ta O O Ti O Ti O Ti O O O O O Ti O Ti Ti O O", "tags": "0010101011011011001010000001111001010101011010001010001011110011101010112121222212122121111211212112121222112222121121221121221221221121111212111111111111111111111111111", "positions_angstrom": [[5.346, 7.885, 5.471], [6.791, 5.822, 5.872], [8.853, 6.956, 10.902], [0.037, 2.566, 6.687], [6.436, 6.206, 11.759], [3.437, 4.273, 8.106], [7.659, 3.852, 12.176], [1.665, 0.792, 5.718], [3.897, 10.084, 13.837], [7.455, 10.375, 10.488], [1.586, 2.216, 6.481], [8.256, 2.196, 10.196], [0.918, 1.088, 11.374], [2.336, 8.826, 7.217], [8.258, 0.76, 9.383], [1.765, 3.55, 9.972], [7.77, 0.373, 6.319], [4.191, 5.452, 5.847], [5.75, 1.401, 11.791], [1.474, 7.513, 7.694], [8.428, 1.371, 12.69], [8.383, 5.905, 6.141], [7.542, 0.557, 7.915], [5.347, 9.317, 7.667], [9.937, 8.491, 5.931], [5.214, 8.133, 8.782], [2.143, 9.734, 5.856], [1.961, 7.942, 11.689], [2.881, 6.158, 15.058], [4.018, 8.347, 9.843], [0.441, 10.378, 10.403], [5.153, 6.782, 7.866], [8.458, 3.424, 8.006], [3.261, 2.362, 12.129], [2.932, 2.97, 8.921], [1.282, 2.132, 13.763], [5.375, 6.476, 6.269], [7.193, 4.819, 9.771], [8.534, 5.994, 7.766], [1.175, 3.499, 16.034], [9.028, 3.075, 6.508], [7.243, 8.543, 12.159], [9.969, 4.778, 9.546], [8.937, 9.77, 6.02], [0.809, 5.67, 11.539], [9.098, 7.178, 5.394], [3.725, 9.862, 5.415], [1.899, 6.135, 6.914], [9.852, 0.38, 9.294], [8.52, 4.809, 8.876], [7.296, 7.4, 11.03], [2.922, 4.879, 6.675], [5.168, 9.394, 6.038], [10.449, 7.977, 7.385], [2.01, 1.424, 12.51], [0.84, 8.941, 5.152], [6.562, 7.916, 9.677], [1.824, 9.806, 9.782], [10.204, 9.207, 11.23], [0.489, 3.233, 14.633], [6.382, 10.398, 5.606], [2.355, 1.893, 7.867], [2.447, 8.357, 10.224], [4.135, 2.241, 9.718], [8.667, 2.686, 11.682], [8.192, 1.866, 5.811], [4.628, 2.428, 11.259], [2.261, 3.598, 5.883], [1.686, 7.264, 9.262], [8.988, 4.465, 5.656], [0.504, 4.322, 10.688], [6.6, 4.687, 11.271], [4.516, 1.881, 22.912], [3.387, 8.762, 14.637], [3.228, 3.634, 23.282], [6.51, 7.424, 17.494], [1.851, 3.633, 21.812], [0.729, 8.883, 21.515], [8.509, 5.376, 21.321], [8.503, 8.878, 21.32], [6.822, 1.334, 15.061], [4.513, 8.881, 22.912], [8.015, 7.546, 16.126], [5.982, 5.382, 21.514], [5.667, 7.131, 23.333], [7.367, 3.651, 19.672], [3.255, 8.881, 21.329], [6.095, 3.637, 18.02], [9.961, 2.04, 17.623], [0.798, 3.686, 17.957], [5.208, 6.804, 15.982], [8.473, 7.13, 23.273], [4.708, 0.165, 19.474], [9.855, 3.693, 19.52], [1.85, 7.134, 21.814], [9.889, 7.135, 19.513], [3.222, 0.131, 23.283], [3.52, 8.773, 19.139], [2.14, 7.218, 19.685], [4.519, 5.381, 22.91], [9.856, 0.229, 19.364], [7.102, 3.633, 21.807], [5.034, 9.117, 17.516], [10.914, 7.134, 23.337], [5.669, 3.632, 23.334], [3.225, 7.134, 23.285], [9.911, 0.033, 15.808], [2.118, 3.544, 19.648], [9.762, 8.881, 22.904], [3.259, 5.385, 21.328], [0.731, 1.884, 21.516], [5.978, 8.884, 21.517], [7.303, 0.16, 19.739], [9.764, 1.882, 22.905], [9.41, 8.557, 15.257], [11.01, 0.358, 17.697], [5.665, 0.133, 23.336], [3.372, 1.834, 19.174], [8.472, 0.134, 23.269], [10.912, 0.132, 23.333], [0.755, 7.021, 17.988], [-0.19, 7.584, 13.535], [8.475, 3.635, 23.282], [7.389, 7.354, 19.487], [7.095, 0.133, 21.804], [8.505, 1.89, 21.321], [8.847, 8.907, 19.247], [0.734, 5.384, 21.52], [10.916, 3.631, 23.335], [2.145, -0.068, 19.482], [1.848, 0.133, 21.812], [9.763, 5.38, 22.907], [0.471, 4.76, 14.014], [10.01, 5.38, 17.677], [7.098, 7.133, 21.803], [4.653, 3.516, 19.455], [3.492, 5.335, 19.201], [7.072, 5.435, 17.876], [4.863, 1.732, 17.387], [3.257, 1.879, 21.33], [8.676, 5.423, 19.192], [5.979, 1.884, 21.516], [8.747, 2.008, 19.255], [2.003, 1.771, 17.754], [4.045, 3.412, 14.753], [4.642, 6.992, 18.932], [7.485, 9.365, 17.716], [6.97, 10.376, 12.335], [10.995, 7.158, 15.84], [5.299, 9.789, 13.146], [6.116, 0.193, 18.183], [7.238, 1.834, 17.862], [9.458, 2.695, 14.781], [0.033, 7.433, 11.637], [2.013, 5.418, 17.88], [1.085, 6.35, 14.31], [8.264, 9.827, 14.027], [8.605, 1.093, 14.706], [5.177, 3.953, 11.373], [10.263, 8.856, 17.664], [2.497, 8.296, 17.379], [6.147, 3.808, 15.926], [4.328, 4.681, 17.354], [5.143, 2.08, 15.457], [2.651, -0.009, 12.917], [3.55, 7.642, 15.95], [4.656, 4.867, 15.609], [10.16, 3.305, 11.684], [4.1, 0.707, 14.98]]}, "run_times": ["melt and quench of 2 cells with the learned potential PET-MAD, 64 runs (169 atoms): 2,321 to 8,262 s each on 4 vCPUs (AMD EPYC, Intel Xeon).", "r²SCAN relaxation, 128 runs (169 atoms): 108 to 1,834 s each on 16 vCPUs (AMD EPYC, Intel Xeon).", "HSE06 single point, 4 runs (169 atoms): 456 to 996 s each on 16 vCPUs (AMD EPYC, Intel Xeon)."]}